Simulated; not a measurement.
{"formula": "SrAuBi", "space_group": "P6_3/mmc", "property": "relaxed structure and formation energy", "method": {"name": "r²SCAN+rVV10", "program": "dft"}, "notes": ["The values with spin–orbit coupling rest on a further run, with no atom moved. All the others leave it out. In our tests on four compounds of Pb, formation energies lay 0.12 eV per atom below measured enthalpies on average without the coupling, and 0.03 below with it.", "The hull is built from a list of measured and predicted phases of these elements, in the same method. Most of those were relaxed by a learned potential and then loosely by DFT, which in a few left the potential's cell as it was.", "In our tests the cohesive energies of 22 transition metals missed by 0.4 eV per atom on average, and a compound carries its elements' errors in proportion.", "Without spin–orbit coupling, which lowers free atoms of Tl, Pb, Bi and Po, the cohesive energy is too high.", "The states at the Fermi level are averaged over about 0.1 eV.", "The formation energy is relative to fcc Sr (ferromagnetic in r²SCAN+rVV10, unlike the real metal; the moments lower that metal by about 8 meV per Sr atom), fcc Au and rhombohedral Bi."], "caution": "Some of these results are doubtful; see the notes after them.", "values": {"formation_energy_eV_per_atom": -0.83, "energy_above_hull_meV_per_atom": 0, "cohesive_energy_eV_per_atom": 3.6, "band_gap_eV": 0.0, "states_at_fermi_level_per_eV_per_atom": 0.04, "unenhanced_sommerfeld_coefficient_mJ_per_K2_per_mol_of_atoms": 0.08, "density_g_per_cm3": 9.33, "volume_Å3_per_atom": 29.29, "magnetic_order": "none", "formation_energy_with_spin_orbit_eV_per_atom": -0.809, "band_gap_with_spin_orbit_eV": 0.0, "states_at_fermi_level_with_spin_orbit_per_eV_per_atom": 0.03, "dimensions_of_bonding": 3, "is_polar": false, "nearest_neighbours_Å": {"Au–Bi": 2.79, "Sr–Au": 3.54}, "neighbours": {"Sr": "6 Au at 3.54 Å and 6 Bi at 3.54 Å", "Au": "3 Bi at 2.79 Å and 6 Sr at 3.54 Å", "Bi": "3 Au at 2.79 Å and 6 Sr at 3.54 Å"}, "lowest_mixture_of_other_formulas": [{"formula": "Sr3Au4Bi2", "space_group": "C2/m", "share_of_atoms": 0.75, "formation_energy_eV_per_atom": -0.777, "structure_is_from": "Alexandria"}, {"formula": "SrBi2", "space_group": "P2_1/m", "share_of_atoms": 0.25, "formation_energy_eV_per_atom": -0.726, "structure_is_by_analogy": true}], "energy_above_that_mixture_meV_per_atom": -66}, "measured": ["Measured: volume 28.80 Å³/atom (diffraction)."], "structure": {"cell": {"a": 4.829, "c": 8.701}, "sites": [["Sr", "2a", 0, 0, 0], ["Au", "2c", "1/3", "2/3", 0.25], ["Bi", "2d", "1/3", "2/3", 0.75]], "relaxed_in": "r²SCAN+rVV10", "before_relaxation": {"source": "a calculated one from the Open Quantum Materials Database", "space_group": "Pnma", "cell": {"a": 8.215, "b": 4.935, "c": 8.543}, "sites": [["Sr", "4c", 0.0039, 0.25, 0.2112], ["Au", "4c", 0.2894, 0.25, 0.9165], ["Bi", "4c", 0.207, 0.25, 0.5894]]}}, "notes_on_the_results": {"notes": ["DFT reaches this structure both by itself and after a learned potential has taken the relaxation's first steps. No distortion of lower symmetry was looked for, except any that an order of spins or orbitals brings, so the crystal may be unstable against one.", "The crystal's relaxation began in space group Pnma with 12 atoms in the primitive cell, and ended within 0.03 Å of the higher symmetry of space group P6_3/mmc.", "Learned potentials relaxed some other structures of this formula and put them higher, and DFT didn't calculate them, so one may still be lower. Of those with another symmetry than this one, the nearest is in space group F-43m, and is estimated to lie about 35 meV per atom higher.", "The relaxed crystal is itself among the listed phases.", "No lower state came from starting with parallel spins.", "It has no gap, as the valence and conduction bands overlap, by at least 0.25 eV.", "With spin–orbit coupling it has no gap, as the valence and conduction bands overlap by at least 0.16 eV. Without it there is none, as they overlap by at least 0.25 eV. The two overlaps come from different k-points, so a change in them needn't all be the coupling's."], "on_the_method": {"known_error": "On compounds with a large volume per atom in our tests, it missed measured formation enthalpies by 0.06 eV per atom and volumes by 1.7% on average. Its competing phases and elements may have used any of our builds. Put on one zero, their energies agreed within 0.13 meV per atom in nine of ten, but about one magnetic run in fifty ended in another state."}}, "run_times": {"relaxation_and_ground_state": ["The learned potential PET-MAD, first guess at the structure, which DFT may not use (12 atoms): 12 s on 4 vCPUs (AMD EPYC).", "r²SCAN+rVV10 single point, 11 runs: from 10 s (6 atoms, 256 k-points, light settings) to 36 s (12 atoms, 128 k-points) on 4 vCPUs (Intel Xeon), summing to 3.5 min.", "r²SCAN+rVV10 single point, 2 runs (12 atoms, 90 k-points, spin-polarised, light settings): 7 to 12 s each on 16 vCPUs (Intel Xeon).", "r²SCAN+rVV10 relaxation, 7 runs (12 atoms): from 9 s (64 k-points, 2 steps) to 27 s (128 k-points, 4 steps) on 16 vCPUs (Intel Xeon), summing to 2.2 min.", "r²SCAN+rVV10 relaxation, 3 runs: from 15 s (6 atoms, 144 k-points, 4 steps) to 40 s (12 atoms, 32 k-points, 6 steps) on 4 vCPUs (Intel Xeon), summing to 70 s.", "r²SCAN+rVV10 single point with band energies, 2 runs (6 atoms, 320 k-points): 9 s (bands at 349 k-points) and 11 s (bands at 128 k-points) on 16 vCPUs (Intel Xeon).", "r²SCAN+rVV10 single point with band energies (6 atoms, 320 k-points, bands at 12 k-points): 15 s on 4 vCPUs (Intel Xeon).", "r²SCAN+rVV10 single point with density of states (6 atoms, 144 k-points, 1,152-point k-mesh for the density of states): 24 s on 4 vCPUs (Intel Xeon).", "r²SCAN+rVV10+SOC single point with density of states (6 atoms, 144 k-points, 1,152-point k-mesh for the density of states): 60 s on 16 vCPUs (Intel Xeon).", "r²SCAN+rVV10+SOC single point with band energies (6 atoms, 144 k-points, bands at 10 k-points): 10 s on 16 vCPUs (Intel Xeon).", "Together these used 87 vCPU-minutes."]}}